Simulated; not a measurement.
{"material": "ZrO2 with Fe on 18.8% of the cation sites and compensating vacancies on 4.69% of the O sites, stress-free", "series": ["ZrO2 with 6 X on cation sites and 3 anion vacancies, in a cell of 32 formula units, stress-free: the element X changes", "Fluorite oxides with 6 Fe on cation sites and 3 anion vacancies, in a cell of 32 formula units, stress-free: the host changes", "ZrO2 with 2n Fe on cation sites and n anion vacancies, in a cell of 32 formula units, stress-free: the number n changes"], "method": "Plane-wave PAW DFT in our DFT code, with static nuclei, in a neutral periodic cell of 32 formula units, Zr26Fe6O61. Structures were searched with the learned potential PET-MAD, which also proposed the steps, and relaxed on r²SCAN+rVV10's forces at the k-point (¼, ¼, ¼). Values in r²SCAN, PBEsol and LDA are each relaxed again in that functional, on its own lattice, and HSE06's are single points on the r²SCAN+rVV10 structures. Energies, gaps and charges are taken on four k-points that include Γ, after a search for lower electronic states, which also tries spin in the main method, and in the others if the gap is narrow. A gap is between the last filled and the first empty level there, a defect's included. The smooth cutoff is centred at 570 eV, or 510 eV in HSE06. The cell's edges are free and its angles held. The polar phase's long axis is a, its polar and spacer layers alternate along b, and its polar axis is c. Space groups are those of the pure oxides. The starting state was tested for a plateau by relaxing its atoms further, towards 0.001 eV/Å, and then its cell if they moved, and any fall of over 0.5 meV per formula unit was kept. The reversed states and any minimum on a route weren't tested so. The cations are in one fixed quasi-random arrangement. The moments of Fe start high and parallel, and there is no Hubbard U. The search for lower states seldom changes that order, though opposed moments can lie lower, and by unlike amounts in different structures. Coordinations are Hoppe's effective ones, with their weighted bond lengths. The dopants' and vacancies' sites aren't searched again in the reversed state, so it can differ in energy. Uniform reversal is a climbing elastic band on which the rows of anions along c are held in step, as is the ions' net shift along a and b. The atoms are otherwise free. A barrier is its top over the starting state. That top wasn't tested for a second unstable direction, so a lower way may lie beside it. The polarisation is half the charge that a reversal moves along c, by Berry phases. Those phases, and the images' and the reversed state's energies, are at (¼, ¼, ¼). The steepest slope is the field along c at which the band's own path would run downhill throughout. Nothing is relaxed in a field, so it only estimates the intrinsic coercive field. Real films switch by nuclei and moving walls, at lower fields. The free path holds no atoms, and its barrier depends on the cell's size. It was searched with PET-MAD, on which its way between the saddles rests. The other methods have only the saddle that is highest in the main one.", "known_errors": ["The checks against measurements give mean differences, for r²SCAN+rVV10 unless another method is named. Our marks were set beforehand. A value's is in brackets, and changes between compositions or stresses have to be within 50% of their size, with 80% going the right way.", "The polarisation by the tetragonal route, against spontaneous ones inferred from Y-doped HfO2 films: 12% off on 3 values (mark 20%). This met our marks.", "That polarisation, against √3 times the remanent one of (111) HfO2 films with Ce, Y or Zr: 2.1 times as large on 5 values (mark 20%); the changes are 46% off; 2 of 2 go the right way. This missed our marks. A remanent value counts only the part of a film that is polar and switches.", "The steepest slope of a uniform reversal's energy against its polarisation, on the route where it's least, against the coercive fields along c of (111) HfO2 films with Ce, Y or Zr: 7.7 times as large on 5 values (mark 50%). This missed our marks. Films switch by nuclei and moving walls.", "Barriers have no measured values. Other dopants weren't checked, nor the effects of vacancies or strain.", "VASP's r²SCAN+rVV10 differs by 4% on 22 barriers (of 74 meV per formula unit on average).", "In undoped crystals, on 24 barriers (of 106 meV per formula unit on average), the differences from the RPA are 5% for r²SCAN+rVV10, 7% for r²SCAN, 5% for PBEsol, 9% for LDA and 12% for HSE06.", "The free path is searched twice, the second time harder, and the lower sound one is kept. ", "Our DFT code warns that the Berry phases' mesh is coarse, but 2×2×4 k-points changed 15 polarisations by 0.3% at most.", "Another quasi-random arrangement of the dopants changed 48 uniform barriers by 11% on average, and 37 meV per formula unit at most."], "doubts": ["Some of these results are doubtful; see the notes after them."], "starting_state": {"r²SCAN+rVV10": {"a_b_c_A": [5.242, 5.026, 5.067], "volume_per_cation_site_A3": 33.38, "by_element": {"Fe": {"coordination": 5.1, "bond_A": 2.003, "bader_charge_e": 1.85}, "Zr": {"coordination": 6.5, "bond_A": 2.134, "bader_charge_e": 2.68}, "O": {"coordination": 3.3, "bond_A": 2.109, "bader_charge_e": -1.32}}, "mean_anion_shifts_from_fluorite_A": {"tetragonal_along_a": 0.348, "polar_along_c": 0.246, "antipolar_along_c": 0.252}, "moment_muB": 30.0}, "gap_eV": {"r²SCAN+rVV10": 1.48, "HSE06": 3.35}}, "uniform_reversal": {"by the tetragonal structure": {"motion": "The threefold oxygens go back through their fluorite sites, and the same layers end polar.", "barrier_meV_per_formula_unit": {"r²SCAN+rVV10": 16.3, "HSE06": 17.1}, "polarisation_uC_per_cm2": {"r²SCAN+rVV10": 36.7, "r²SCAN": 34.5, "PBEsol": 36.5}, "steepest_slope_as_a_field_there_and_back_MV_per_cm": {"r²SCAN+rVV10": [7.8, 18.1], "r²SCAN": [9.4, 16.1], "PBEsol": [7.5, 17.9]}, "reversed_state's_energy_meV_per_formula_unit": {"r²SCAN+rVV10": -25.6, "r²SCAN": -23.0, "PBEsol": -22.6}, "r²SCAN+rVV10": {"tetragonal_minimum": "yes", "note": "A structure on the way lies below both polar states, so they're only metastable against it.", "anions'_mean_travel_against_the_cations_A": 0.406, "effective_charge_of_an_anion_over_that_travel_e": -1.98, "images": {"charge_switched_uC_per_cm2": [0.0, 6.1, 11.4, 16.9, 30.0, 39.6, 44.1, 48.1, 52.2, 60.4, 63.9, 68.5, 73.4], "energy_meV_per_formula_unit": [0.0, 5.6, 13.1, 16.4, 5.4, -14.0, -29.8, -25.6, -20.5, -18.8, -19.7, -22.9, -25.6], "largest_force_left_eV_per_A": 0.08}}, "top": {"r²SCAN+rVV10": {"a_b_c_A": [5.207, 5.05, 5.075], "volume_per_cation_site_A3": 33.36, "by_element": {"Fe": {"coordination": 4.7, "bond_A": 1.977, "bader_charge_e": 1.85}, "Zr": {"coordination": 6.4, "bond_A": 2.133, "bader_charge_e": 2.68}, "O": {"coordination": 3.1, "bond_A": 2.102, "bader_charge_e": -1.33}}, "mean_anion_shifts_from_fluorite_A": {"tetragonal_along_a": 0.317, "polar_along_c": 0.15, "antipolar_along_c": 0.143}, "moment_muB": 30.0}, "gap_eV": {"r²SCAN+rVV10": 1.55, "HSE06": 3.43}}}, "with the layers changing roles": {"motion": "The spacer layers turn polar as the polar ones turn into spacers. Halfway is the Pbcn structure, or the tetragonal one where the antipolar shift vanishes.", "no_band_to_a_reversed_state": "In r²SCAN+rVV10 the reversed state relaxed to a structure nearer to the tetragonal phase. It ended 0.29 Å rms from the pure tetragonal phase, with 0 atoms over 0.7 Å from its sites, and 18% of the way to the antipolar phase."}, "across the cation planes": {"motion": "The threefold oxygens go on through a plane of cations, by the Pbcm structure. That moves charge the opposite way to the other two routes.", "barrier_meV_per_formula_unit": {"r²SCAN+rVV10": 114.9, "r²SCAN": 130.2, "PBEsol": 115.5, "LDA": 112.7, "HSE06": 146.9}, "polarisation_uC_per_cm2": {"r²SCAN+rVV10": 73.2, "r²SCAN": 78.4, "PBEsol": 74.7}, "no_polarisation": {"LDA": "The gap falls under 0.15 eV on this route."}, "steepest_slope_as_a_field_there_and_back_MV_per_cm": {"r²SCAN+rVV10": [13.0, 10.7], "r²SCAN": [13.6, 13.7], "PBEsol": [13.5, 11.2]}, "reversed_state's_energy_meV_per_formula_unit": {"r²SCAN+rVV10": 25.3, "r²SCAN": -1.7, "PBEsol": 19.9, "LDA": 24.0}, "r²SCAN+rVV10": {"anions'_mean_travel_against_the_cations_A": 0.787, "effective_charge_of_an_anion_over_that_travel_e": -2.03, "images": {"charge_switched_uC_per_cm2": [0.0, 8.5, 19.9, 34.9, 53.1, 73.3, 93.9, 110.7, 125.8, 137.9, 146.5], "energy_meV_per_formula_unit": [0.0, 6.4, 31.5, 70.8, 102.6, 115.0, 105.5, 85.0, 54.0, 31.6, 25.3], "largest_force_left_eV_per_A": 0.05}}, "top": {"r²SCAN+rVV10": {"a_b_c_A": [5.238, 4.96, 5.007], "volume_per_cation_site_A3": 32.52, "by_element": {"Fe": {"coordination": 4.8, "bond_A": 1.981, "bader_charge_e": 1.83}, "Zr": {"coordination": 6.3, "bond_A": 2.133, "bader_charge_e": 2.67}, "O": {"coordination": 3.1, "bond_A": 2.093, "bader_charge_e": -1.32}}, "mean_anion_shifts_from_fluorite_A": {"tetragonal_along_a": 0.36, "polar_along_c": 0.628, "antipolar_along_c": 0.616}, "moment_muB": 30.0}, "gap_eV": {"r²SCAN+rVV10": 1.51, "HSE06": 3.33}}}}, "easiest_uniform_route": {"r²SCAN+rVV10": "by the tetragonal structure", "HSE06": "by the tetragonal structure"}, "lowest_free_path_found": {"search": "PET-MAD relaxed 8 paths, towards 2 reversed states. The one that was kept, by its r²SCAN+rVV10 top, began as the route by the tetragonal structure, taken as a moving front. It has 1 high summit in PET-MAD, of which r²SCAN+rVV10 refined 1.", "barrier_meV_per_formula_unit": {"r²SCAN+rVV10": 5.1, "HSE06": 2.1}, "note": "Its rows of oxygen are in step at its top, as at a saddle of uniform reversal, though a single atom can lead the motion there. That top is lower than the bands above found.", "PET-MAD": {"deepest_well_on_the_way_under_both_polar_states_meV_per_formula_unit": 38}, "r²SCAN+rVV10": {"barrier_eV_per_cell": 0.16, "rows_of_oxygen_at_the_top": {"under a fifth of the way": 6, "on their way": 2, "over four fifths of the way": 0}}, "top": {"r²SCAN+rVV10": {"a_b_c_A": [5.243, 5.038, 5.078], "volume_per_cation_site_A3": 33.53, "by_element": {"Fe": {"coordination": 4.9, "bond_A": 1.981, "bader_charge_e": 1.85}, "Zr": {"coordination": 6.4, "bond_A": 2.131, "bader_charge_e": 2.68}, "O": {"coordination": 3.2, "bond_A": 2.102, "bader_charge_e": -1.32}}, "mean_anion_shifts_from_fluorite_A": {"tetragonal_along_a": 0.343, "polar_along_c": 0.196, "antipolar_along_c": 0.202}, "moment_muB": 30.0}, "gap_eV": {"r²SCAN+rVV10": 1.48, "HSE06": 3.37}}}, "changes": {"from": "ZrO2, stress-free", "the barrier to uniform reversal by the tetragonal structure, in meV per formula unit": {"r²SCAN+rVV10": -25.9, "HSE06": -24.0, "methods_agree_on_the_sign": "yes among these, but there is no value in LDA"}, "the barrier to uniform reversal across the cation planes, in meV per formula unit": {"r²SCAN+rVV10": -14.2, "r²SCAN": -12.2, "PBEsol": -19.3, "LDA": -18.0, "HSE06": -16.9, "methods_agree_on_the_sign": "yes"}, "the barrier on the lowest free path found, in meV per formula unit": {"r²SCAN+rVV10": -37.1, "HSE06": -38.8, "methods_agree_on_the_sign": "yes among these, but there is no value in r²SCAN, PBEsol and LDA"}, "the polarisation that reverses by the tetragonal structure, in μC/cm²": {"r²SCAN+rVV10": -17.0, "r²SCAN": -17.2, "PBEsol": -18.0, "methods_agree_on_the_sign": "yes among these, but there is no value in LDA"}, "the polarisation that reverses across the cation planes, in μC/cm²": {"r²SCAN+rVV10": 6.7, "r²SCAN": 10.6, "PBEsol": 8.5, "methods_agree_on_the_sign": "yes among these, but there is no value in LDA"}}, "r²SCAN+rVV10_structure_at_the_top_by_the_tetragonal_structure": {"cell_A": [[10.415, 0.0, 0.0], [0.0, 10.1, 0.0], [0.0, 0.0, 10.149]], "fractional_positions": {"Fe": "0.0150 0.0015 0.0003; 0.2358 0.5002 0.2539; 0.4719 0.2304 0.2777; 0.4871 0.5006 0.5185; 0.4675 0.7554 0.7524; 0.7820 0.5170 0.2342", "Zr": "0.0155 0.9998 0.5042; 0.9896 0.2412 0.2494; 0.9918 0.2410 0.7564; 0.0182 0.5105 0.9991; 0.0034 0.5060 0.5013; 0.0002 0.7502 0.2562; 0.9804 0.7497 0.7585; 0.2377 0.0100 0.2497; 0.2402 0.0042 0.7617; 0.2602 0.2602 0.0129; 0.2581 0.2478 0.5029; 0.2354 0.5127 0.7482; 0.2614 0.7542 0.0096; 0.2614 0.7353 0.4953; 0.4963 0.0045 0.0135; 0.5067 0.9964 0.5095; 0.4850 0.2516 0.7504; 0.4965 0.5226 0.9917; 0.5064 0.7293 0.2738; 0.7354 0.0061 0.2452; 0.7336 0.0007 0.7619; 0.7581 0.2343 0.0032; 0.7705 0.2228 0.5066; 0.7505 0.4853 0.7834; 0.7547 0.7538 0.0130; 0.7592 0.7467 0.5054", "O": "0.1472 0.1483 0.1429; 0.1082 0.1382 0.3881; 0.1442 0.1396 0.6379; 0.0998 0.1402 0.8942; 0.0824 0.3887 0.1488; 0.1698 0.3936 0.4007; 0.0760 0.3961 0.6549; 0.1634 0.3962 0.8997; 0.1555 0.6341 0.1345; 0.1058 0.6337 0.3842; 0.1310 0.6408 0.6289; 0.1084 0.6436 0.8798; 0.0831 0.8992 0.1571; 0.1666 0.8899 0.4045; 0.0756 0.9008 0.6706; 0.1652 0.9005 0.9154; 0.3935 0.1372 0.1337; 0.3607 0.1089 0.3827; 0.3940 0.1149 0.6305; 0.3521 0.1258 0.8834; 0.3564 0.3917 0.1508; 0.4415 0.3465 0.4209; 0.3289 0.3601 0.6553; 0.4145 0.3653 0.9007; 0.4144 0.6524 0.1175; 0.3558 0.6066 0.3658; 0.3883 0.6168 0.6293; 0.3519 0.6184 0.8811; 0.3433 0.8877 0.1415; 0.4178 0.8482 0.4087; 0.3270 0.8597 0.6517; 0.4137 0.8660 0.8950; 0.6387 0.1305 0.1225; 0.6147 0.1442 0.3754; 0.6402 0.1222 0.6263; 0.6021 0.1407 0.8751; 0.5863 0.4159 0.6654; 0.6603 0.4008 0.9462; 0.6499 0.6070 0.1433; 0.6043 0.6230 0.4343; 0.6063 0.6389 0.8577; 0.5875 0.8799 0.1590; 0.6659 0.8913 0.4054; 0.5843 0.8634 0.6523; 0.6661 0.9052 0.9241; 0.8945 0.1092 0.1213; 0.8645 0.0968 0.3769; 0.8923 0.1089 0.6243; 0.8523 0.1214 0.8681; 0.8143 0.3463 0.1743; 0.9087 0.3468 0.4150; 0.8226 0.3393 0.6652; 0.9043 0.3705 0.9011; 0.9073 0.6125 0.1350; 0.8528 0.6045 0.3822; 0.8698 0.6055 0.6390; 0.8573 0.6209 0.8933; 0.8313 0.8440 0.1749; 0.9213 0.8396 0.4248; 0.8269 0.8515 0.6652; 0.9133 0.8627 0.9172"}}, "notes_on_the_results": {"doubts": ["In LDA, the reversed state of the route by the tetragonal structure distorted past our own limits for counting it as that phase, or changed its variant. It ended 0.34 Å rms from the pure polar phase, with 3 atoms over 0.7 Å from its sites, and 45% of the way to the tetragonal phase.", "On the route by the tetragonal structure, in r²SCAN+rVV10, r²SCAN and PBEsol, an atom ends on another site than its own, as when it fills a vacancy. That hop is part of the route's energies and of the charge that it moves.", "The free path reaches the same state as the route by the tetragonal structure over a lower top whose rows are also in step, so that band's barrier may be only an upper bound. The rest of the free path needn't be uniform, though.", "In images of the route by the tetragonal structure, our DFT code warned of lower_energy_magnetic_state.", "On the route across the cation planes, in r²SCAN, an atom ends on another site than its own, as when it fills a vacancy. That hop is part of the route's energies and of the charge that it moves.", "In PET-MAD the free path passes through a structure 38 meV per formula unit below both polar states. The barrier that is given counts from the start, and the climb out of that structure is larger.", "On the free path HSE06 has only a point at the r²SCAN+rVV10 top, and is much lower there. Its own top may lie elsewhere on that path and be higher.", "r²SCAN+rVV10 found no saddle near the free path's top, which was only relaxed across PET-MAD's path, and wasn't relaxed in other functionals.", "The free path's top lies at -0.72 eV a cell in PET-MAD and 0.16 in r²SCAN+rVV10, where an atom has moved 0.18 Å from the path. So the search is a poor guide here, and it wasn't tested that this saddle still joins the two states."]}, "run_times": ["tighter r²SCAN+rVV10 relaxations of the phases in our DFT code, 12 runs (93 atoms): 69 to 424 s each on 8 vCPUs (AMD EPYC, Intel Xeon).", "one route's r²SCAN+rVV10 relaxations and elastic bands in our DFT code, with starts and steps from PET-MAD, 3 runs (93 atoms): 1,907 to 3,906 s each on 8 vCPUs (AMD EPYC, Intel Xeon).", "a search for paths with PET-MAD, and its r²SCAN+rVV10 saddles in our DFT code, 2 runs (93 atoms): 2,008 to 4,107 s each on 8 vCPUs (Intel Xeon).", "r²SCAN+rVV10 single points in our DFT code, with a search for lower electronic states and Bader charges (93 atoms): 2,012 s on 8 vCPUs (Intel Xeon).", "the phases, bands and saddle relaxed again in r²SCAN, in our DFT code, with steps from PET-MAD (93 atoms): 7,432 s on 8 vCPUs (Intel Xeon).", "tighter r²SCAN relaxations of the phases in our DFT code (93 atoms): 505 s on 8 vCPUs (Intel Xeon).", "r²SCAN single points in our DFT code, with a search for lower electronic states (93 atoms): 1,460 s on 8 vCPUs (AMD EPYC).", "the phases, bands and saddle relaxed again in PBEsol, in our DFT code, with steps from PET-MAD (93 atoms): 4,332 s on 8 vCPUs (Intel Xeon).", "tighter PBEsol relaxations of the phases in our DFT code (93 atoms): 375 s on 8 vCPUs (Intel Xeon).", "PBEsol single points in our DFT code, with a search for lower electronic states (93 atoms): 897 s on 8 vCPUs (Intel Xeon).", "the phases, bands and saddle relaxed again in LDA, in our DFT code, with steps from PET-MAD (93 atoms): 2,237 s on 8 vCPUs (Intel Xeon).", "tighter LDA relaxations of the phases in our DFT code (93 atoms): 225 s on 8 vCPUs (Intel Xeon).", "LDA single points in our DFT code, with a search for lower electronic states (93 atoms): 804 s on 8 vCPUs (Intel Xeon).", "HSE06 single points in our DFT code, with a search for lower electronic states (93 atoms): 6,234 s on 16 vCPUs (Intel Xeon).", "r²SCAN+rVV10 single points in our DFT code, with a search for lower electronic states and Berry phases (93 atoms): 3,113 s on 8 vCPUs (AMD EPYC).", "r²SCAN single points in our DFT code, with a search for lower electronic states and Berry phases (93 atoms): 5,343 s on 8 vCPUs (Intel Xeon).", "PBEsol single points in our DFT code, with a search for lower electronic states and Berry phases (93 atoms): 2,301 s on 8 vCPUs (Intel Xeon).", "LDA single points in our DFT code, with a search for lower electronic states and Berry phases (93 atoms): 2,553 s on 8 vCPUs (Intel Xeon).", "r²SCAN+rVV10 single points in our DFT code, with a search for lower electronic states, 2 runs (93 atoms): 844 to 1,564 s each on 8 vCPUs (Intel Xeon)."]}